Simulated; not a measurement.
{"formula": "BaFeMo2O8", "space_group": "C2/m", "property": "orbital make-up of the electronic states", "method": {"name": "r²SCAN+U (U = 2.5 eV on Fe and 2.7 eV on Mo), with Löwdin's projections of the states", "program": "our DFT code", "known_error": "In our tests on eleven compounds of Cr to Ni, VASP's U, which acts on other orbitals than our DFT code's, gave the d states 1 to 9 points more of the valence edge, in one made the lowest empty state another band's, and moved the d states' centre up by up to 0.4 eV and the anion's p down by up to 0.6 in the five where those were compared, while another choice of orbitals often changes a share by 10 to 60% of itself."}, "notes": ["Our DFT code projects the states on free atoms' orbitals, made orthogonal by Löwdin's method, and our own script averages over energy, so counts and shares are approximate.", "A shell's centre is the mean energy of the middle 80% of its filled states, over all its element's atoms, and its marks are the means around their 10% and 90% points. Its count includes its share of the bonds, so a formally empty shell has one too.", "What a shell has below the lowest energy that is counted, as in the 2s bands of N, O and F, is left out, so its count can be short.", "Energies are from the valence-band top, and states are counted down to −12 eV, or −17 for Ba 5p. A shell may have gaps between its marks, so its centre is a mean and needn't be a level. Weight in a distant band can pull a mark far out, and the centre too.", "The U lowers the filled states of the shell that it acts on and raises the empty ones, so these figures depend on its size.", "The shares of the highest filled and the lowest empty state are means over any states that are degenerate with them. Those within 0.3 eV can differ, since a flatter band nearby can outweigh that state.", "The rest of the states lies in shells that aren't named, such as most elements' outer s, or in no orbital, as between the atoms. Most metals' empty p shells aren't projected on, so their neighbours' counts and shares take in part of that weight.", "The empty d shell of Ba is projected on for the shares, and not for the counts.", "The d shell of Ba is wide enough to take in part of the neighbours' states, so its weight in the filled states can be too high.", "These states are calculated without spin–orbit coupling, which would split Ba 5p.", "The remaining notes are on the crystal's structure and ground state.", "In our tests on oxides, the gap in r²SCAN with a U missed measured ones by 0.5 eV on average, and was about as often too wide as too narrow.", "r²SCAN+U can choose the wrong magnetic order, or give one to a crystal that really has none.", "With a U, an order of the d orbitals can distort a crystal far more than it really does."], "caution": "The crystal's structure or ground state is in some doubt; see the notes after the results.", "values": {"filled_shells": {"Ba 5p": {"electrons_per_atom": 5.9, "centre_eV": -12.54, "lower_mark_eV": -12.6, "upper_mark_eV": -11.8}, "Fe 3d": {"electrons_per_atom": 6.1, "centre_eV": -3.51, "lower_mark_eV": -6.5, "upper_mark_eV": -0.4}, "Mo 4d": {"electrons_per_atom": 3.4, "centre_eV": -5.76, "lower_mark_eV": -6.7, "upper_mark_eV": -4.5}, "O 2p": {"electrons_per_atom": 4.8, "centre_eV": -4.18, "lower_mark_eV": -6.3, "upper_mark_eV": -2.7}}, "shares_within_0.3_eV_of_the_valence_band_top_percent": {"Fe 3d": 86, "O 2p": 9, "Mo 4d": 4, "the rest": 1}, "shares_within_0.3_eV_of_the_conduction_band_bottom_percent": {"Mo 4d": 47, "O 2p": 25, "Fe 3d": 22, "Ba 5d": 1, "the rest": 6}, "shares_of_the_highest_filled_state_percent": {"Fe 3d": 87, "O 2p": 9, "Mo 4d": 3, "the rest": 1}, "shares_of_the_lowest_empty_state_percent": {"Mo 4d": 49, "Fe 3d": 25, "O 2p": 20, "Ba 5d": 3, "the rest": 3}, "other_spins_edge_below_the_valence_band_top_eV": 1.51, "other_spins_edge_above_the_conduction_band_bottom_eV": 0.37, "top_and_bottom_have_opposite_spins": false}, "structure": {"cell": {"a": 9.983, "b": 5.801, "c": 7.087, "beta": 90.79}, "sites": [["Ba", "2a", 0, 0, 0], ["Fe", "2c", 0, 0, 0.5], ["Mo", "4i", 0.335, 0, 0.2441], ["O", "4i", 0.1667, 0, 0.3184], ["O", "4i", 0.3312, 0, 0.9972], ["O", "8j", 0.0792, 0.2464, 0.6833]], "relaxed_in": "r²SCAN+U (U = 2.5 eV on Fe and 2.7 eV on Mo)", "starting_structure": "a calculated one from the Alexandria database"}, "ground_state": {"method": "r²SCAN+U", "program": "our DFT code", "energy_above_hull_meV_per_atom": 39, "magnetic_order": "ferromagnetic", "kind_of_order_is_decided_in_this_method": false}, "notes_on_the_results": {"notes": ["The highest energy at which Ba 5p holds most of the states is −12.35 eV, and the next band begins 5.15 eV above that.", "The remaining notes are on the crystal's structure and ground state.", "The crystal's relaxation began in space group P-3m1 with 12 atoms in the primitive cell, and didn't keep that symmetry.", "The magnetic order is undecided, since the lowest states are too close to rank with confidence.", "The gap depends on the order: in r²SCAN+U and on the same k-points, another state, with opposed spins and no net moment, has a gap that is 0.16 eV wider.", "The electrons with a U may settle in several states, and this is the lowest that a search found in this cell."]}, "run_times": {"this_property": ["Our DFT code, r²SCAN+U single point with density of states, 2 runs (12 atoms, 100 k-points, 968-point k-mesh for the density of states, spin-polarised): 39 to 57 s each on 16 vCPUs (AMD EPYC).", "Of these, the runs added for the analysis of the shells (methods run: r²SCAN+U) used 15 vCPU-minutes.", "Of these, the runs added for the analysis of the band edges (methods run: r²SCAN+U) used 10 vCPU-minutes.", "A calculation may also rest on runs that weren't added for it."]}}